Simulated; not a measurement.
{"formula": "Y6Te5S", "space_group": "C2/m", "property": "band gap", "method": {"name": "HSE06, without phonons or spin–orbit coupling, but for the values that name the coupling", "program": "dft", "known_error": "In our tests HSE06 closed several narrow gaps, of up to 0.3 eV, and an optical one of 0.75 eV. A zero can also be false where the real crystal has a lower symmetry."}, "notes": ["The calculation keeps the crystal's symmetry, so it could miss a gap that needs orbitals or charges to order, or atoms to pair."], "values": {"band_gap_eV": 0.0, "band_gap_with_spin_orbit_eV": 0.0}, "structure": {"cell": {"a": 7.443, "b": 12.849, "c": 7.377, "beta": 109.35}, "sites": [["Y", "4i", 0.2873, 0, 0.7308], ["Y", "8j", 0.2182, 0.3536, 0.7209], ["Te", "2a", 0, 0, 0], ["Te", "4g", 0, 0.322, 0], ["Te", "4h", 0, 0.1641, 0.5], ["S", "2d", 0, 0.5, 0.5]], "relaxed_in": "r²SCAN+rVV10", "starting_structure": "a calculated one from the Alexandria database"}, "ground_state": {"method": "r²SCAN+rVV10", "program": "dft", "energy_above_hull_meV_per_atom": 21, "band_gap_eV": 0.0, "band_gap_with_spin_orbit_eV": 0.0, "magnetic_order": "none"}, "notes_on_the_results": {"notes": ["The valence and conduction bands overlap, by at least 0.29 eV.", "When HSE06 is made self-consistent with spin–orbit coupling, any gap is still under 0.05 eV."]}, "run_times": {"this_property": ["HSE06 single point with band energies (12 atoms, 60 k-points, bands at 9 k-points): 43 s on 16 vCPUs (AMD EPYC).", "HSE06+SOC single point with band energies (12 atoms, 60 k-points, bands at 2 k-points): 3.5 min on 32 vCPUs (AMD EPYC).", "Together these used 2.0 vCPU-hours."]}}